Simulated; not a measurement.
{"material": "amorphous Dy₀.₉Si₀.₁O₁.₅₅ on SiGe", "family": "amorphous insulators on silicon, germanium and other cubic channels", "design": {"channel": "SiGe", "host": "Dy", "guest": "Si", "share": 0.1, "nitrogen": 0}, "what": "one cell of amorphous Dy₀.₉Si₀.₁O₁.₅₅", "formula": "Dy36O62Si4", "method": "Quenched from the melt with the learned potential PET-MAD, which also gave the vibrations, and relaxed with its cell in r²SCAN (our DFT code). The gap with vibrations is from one snapshot, so its difference from the gap at rest is noisy. A gap is at Γ. It passes over one filled level for every 20 anions, and up to as many empty ones that are spread over fewer than ten atoms. The optical permittivity is from r²SCAN in VASP.", "check_against_measurements": {"summary": "This method failed its check, against internal photoemission from one group on 12 channels and photoemission from seven groups on silicon. Between channels, a change in the insulator's conduction edge over the channel's valence edge was 0.68 eV off (root mean square), where 0.5 was allowed and predicting no change gives 0.70. A change of insulator was 0.69 eV off for electrons, against 0.64, and 0.87 for holes, against 0.92. Without silica, both were about twice as far off as predicting no change. Against internal photoemission, the conduction edges of insulators other than silica lay 0.5 eV too low on silicon, on average, and 0.5 eV too high on germanium. Barriers for holes were 0.7 eV too high on average, and Al₂O₃'s and HfO₂'s on silicon 0.9 to 2.3 eV too high. Nine of the alloy channels weren't compared, SiGe among them. The channel's gap, which the barrier for electrons subtracts, is unchecked, as are the density, the permittivity and the bonds.", "properties": {}}, "known_limit": "Where our DFT code holds a lanthanide's 4f shell in the core, it uses pslibrary's PAW files with an added f projector. That projector was set by agreement with VASP, so a repeat in VASP isn't wholly independent.", "caveats": ["The learned potential treated Dy as Y. DFT has Dy with its 4f shell in the core, so the edges leave out any 4f levels.", "By our own rule, a cell is partly crystallised if its cations' strongest Bragg peak is over half a perfect crystal's. Glassy ones have 0.15 to 0.4 of it, and some lie between.", "The hybrid's gaps of these glasses can miss those of real films by about 2 eV either way. Silica's is 9.9 eV against a measured 8.9 (Afanas'ev and Stesmans, 2000)."], "quench_ps": 13.8, "partly_crystallised": false, "density_g_cm3": 7.602, "optical_permittivity_zz": 3.674, "gap_ev": {"r2scan": 4.033, "hse06": 5.024, "dielectric_dependent_pbe0": 5.96, "dielectric_dependent_pbe0_with_vibrations": 5.647}, "cations": {"Dy": {"anions_around": 6.222, "median_bond_angstrom": 2.285}, "Si": {"anions_around": 4.0, "median_bond_angstrom": 1.627}}, "largest_force_left_ev_angstrom": 0.049, "structure_from_learned_potential": {"lattice_angstrom": [[11.548, 0.0, 0.0], [0.0, 11.548, 0.0], [0.0, 0.0, 11.548]], "sites_fractional": [["Si", 0.2941, 0.2516, 0.022], ["O", 0.616, 0.0686, 0.0761], ["Dy", 0.6808, 0.6807, 0.2988], ["O", 0.617, 0.8032, 0.1608], ["Dy", 0.5298, 0.7039, 0.809], ["O", 0.2329, 0.1722, 0.9231], ["O", 0.4189, 0.2804, 0.5996], ["O", 0.4485, 0.296, 0.3402], ["O", 0.0794, 0.8091, 0.3475], ["Dy", 0.408, 0.6592, 0.4209], ["Dy", 0.5453, 0.4483, 0.6659], ["Dy", 0.4521, 0.0121, 0.9952], ["O", 0.36, 0.0477, 0.3223], ["O", 0.7477, 0.0766, 0.81], ["Dy", 0.1638, 0.6607, 0.2425], ["O", 0.8483, 0.2649, 0.008], ["O", 0.7526, 0.5369, 0.4021], ["Dy", 0.2329, 0.1594, 0.2557], ["Dy", 0.0584, 0.1838, 0.4959], ["O", 0.8532, 0.8971, 0.0563], ["O", 0.8252, 0.6707, 0.1687], ["O", 0.4567, 0.4989, 0.5093], ["Dy", 0.851, 0.0811, 0.9732], ["Si", 0.3494, 0.8718, 0.6286], ["Dy", 0.5445, 0.2013, 0.2026], ["O", 0.2305, 0.3174, 0.1293], ["Dy", 0.7132, 0.9635, 0.2002], ["Dy", 0.8142, 0.6888, 0.7261], ["O", 0.6793, 0.3302, 0.5544], ["O", 0.5822, 0.6238, 0.9896], ["O", 0.5167, 0.5718, 0.2768], ["O", 0.2303, 0.2385, 0.4276], ["O", 0.4475, 0.0804, 0.8199], ["O", 0.9185, 0.2814, 0.3897], ["Dy", 0.7311, 0.7471, 0.0054], ["Dy", 0.599, 0.4239, 0.3875], ["O", 0.6287, 0.0605, 0.3493], ["Dy", 0.3536, 0.2443, 0.7663], ["Dy", 0.2427, 0.9101, 0.3939], ["Dy", 0.895, 0.9771, 0.6965], ["Dy", 0.2765, 0.3962, 0.5158], ["O", 0.3182, 0.5854, 0.0845], ["Dy", 0.5412, 0.4413, 0.9546], ["O", 0.4945, 0.8394, 0.9404], ["O", 0.6006, 0.334, 0.8096], ["Dy", 0.9974, 0.9471, 0.2266], ["Dy", 0.4385, 0.1408, 0.4728], ["Dy", 0.9174, 0.4408, 0.9506], ["Dy", 0.1597, 0.0375, 0.8076], ["O", 0.6122, 0.0676, 0.5846], ["O", 0.1523, 0.9031, 0.9376], ["O", 0.0354, 0.6025, 0.0954], ["O", 0.3634, 0.3466, 0.9421], ["O", 0.142, 0.0331, 0.1294], ["O", 0.797, 0.8596, 0.3472], ["O", 0.6519, 0.5962, 0.7039], ["O", 0.9826, 0.0716, 0.8399], ["O", 0.7892, 0.8481, 0.595], ["O", 0.8806, 0.4521, 0.1484], ["O", 0.8679, 0.0854, 0.1923], ["O", 0.9873, 0.5798, 0.3144], ["O", 0.2648, 0.526, 0.3533], ["Dy", 0.9263, 0.4755, 0.4644], ["Dy", 0.3703, 0.4464, 0.2086], ["O", 0.0925, 0.4148, 0.9063], ["Dy", 0.1146, 0.7523, 0.6791], ["O", 0.6971, 0.811, 0.8218], ["O", 0.1494, 0.6629, 0.8393], ["Si", 0.928, 0.5778, 0.1841], ["Si", 0.1926, 0.916, 0.069], ["O", 0.037, 0.909, 0.5791], ["O", 0.3781, 0.1632, 0.0962], ["O", 0.3195, 0.7646, 0.287], ["O", 0.5254, 0.3694, 0.1234], ["O", 0.8872, 0.3773, 0.7689], ["O", 0.4376, 0.5363, 0.8143], ["O", 0.2904, 0.7692, 0.5453], ["O", 0.9658, 0.8124, 0.782], ["O", 0.4807, 0.8399, 0.669], ["O", 0.3285, 0.8995, 0.0893], ["Dy", 0.5938, 0.9812, 0.7564], ["Dy", 0.7551, 0.2551, 0.7304], ["O", 0.2509, 0.4118, 0.7181], ["O", 0.0977, 0.053, 0.3561], ["O", 0.5636, 0.7623, 0.4239], ["O", 0.6955, 0.2838, 0.2933], ["Dy", 0.9342, 0.7919, 0.4669], ["O", 0.9604, 0.6418, 0.5818], ["Dy", 0.4437, 0.7353, 0.1048], ["Dy", 0.0241, 0.7469, 0.954], ["Dy", 0.858, 0.2755, 0.2031], ["Dy", 0.6508, 0.908, 0.4806], ["O", 0.1702, 0.179, 0.679], ["O", 0.8793, 0.1447, 0.5927], ["O", 0.3508, 0.9852, 0.5461], ["O", 0.1118, 0.8144, 0.126], ["Dy", 0.2522, 0.5159, 0.8911], ["O", 0.0725, 0.3816, 0.5486], ["O", 0.2551, 0.8845, 0.73], ["Dy", 0.0749, 0.3373, 0.7355], ["Dy", 0.7493, 0.185, 0.4555], ["O", 0.8616, 0.6303, 0.9109]]}, "structure_after_r2scan": {"lattice_angstrom": [[11.219, 0.153, 0.075], [0.153, 11.537, -0.068], [0.075, -0.068, 11.739]], "sites_fractional": [["Si", 0.2906, 0.2591, 0.0227], ["O", 0.6224, 0.0691, 0.0748], ["Dy", 0.6777, 0.6818, 0.3006], ["O", 0.6099, 0.805, 0.1649], ["Dy", 0.5255, 0.7037, 0.8148], ["O", 0.2323, 0.1883, 0.9181], ["O", 0.4205, 0.2793, 0.596], ["O", 0.4492, 0.3007, 0.3319], ["O", 0.0753, 0.8102, 0.344], ["Dy", 0.4014, 0.6547, 0.418], ["Dy", 0.5489, 0.4533, 0.6624], ["Dy", 0.4557, 0.0121, 0.9985], ["O", 0.3593, 0.0443, 0.3178], ["O", 0.7492, 0.074, 0.8043], ["Dy", 0.1611, 0.6634, 0.2374], ["O", 0.8582, 0.2518, 0.021], ["O", 0.753, 0.5414, 0.4077], ["Dy", 0.2323, 0.16, 0.2541], ["Dy", 0.0647, 0.1839, 0.4978], ["O", 0.8502, 0.9144, 0.0723], ["O", 0.8206, 0.6722, 0.1645], ["O", 0.4545, 0.4992, 0.5121], ["Dy", 0.8496, 0.0771, 0.962], ["Si", 0.3548, 0.8695, 0.6223], ["Dy", 0.5517, 0.211, 0.1953], ["O", 0.2217, 0.322, 0.1304], ["Dy", 0.7061, 0.9644, 0.2093], ["Dy", 0.8185, 0.6921, 0.7302], ["O", 0.6807, 0.3273, 0.5444], ["O", 0.585, 0.6223, 0.9874], ["O", 0.5169, 0.568, 0.2789], ["O", 0.2391, 0.2365, 0.427], ["O", 0.4402, 0.0713, 0.8236], ["O", 0.9309, 0.2914, 0.3884], ["Dy", 0.7254, 0.7507, 0.0083], ["Dy", 0.6028, 0.423, 0.389], ["O", 0.6148, 0.0667, 0.357], ["Dy", 0.3841, 0.252, 0.7724], ["Dy", 0.2443, 0.9107, 0.3923], ["Dy", 0.906, 0.9776, 0.6895], ["Dy", 0.2778, 0.3927, 0.5208], ["O", 0.3137, 0.5888, 0.0879], ["Dy", 0.5459, 0.4419, 0.9495], ["O", 0.4923, 0.8356, 0.9488], ["O", 0.578, 0.3192, 0.797], ["Dy", 0.9917, 0.9492, 0.2359], ["Dy", 0.441, 0.1411, 0.4643], ["Dy", 0.9066, 0.4353, 0.9488], ["Dy", 0.1773, 0.0435, 0.809], ["O", 0.6131, 0.0697, 0.5925], ["O", 0.1529, 0.9093, 0.9371], ["O", 0.0377, 0.6049, 0.093], ["O", 0.3669, 0.3543, 0.9507], ["O", 0.1244, 0.0432, 0.1272], ["O", 0.785, 0.8533, 0.3542], ["O", 0.657, 0.5929, 0.7143], ["O", 0.9887, 0.0708, 0.8333], ["O", 0.7858, 0.8494, 0.6], ["O", 0.8799, 0.4516, 0.1445], ["O", 0.8523, 0.088, 0.2602], ["O", 0.9845, 0.5804, 0.3086], ["O", 0.2604, 0.5278, 0.352], ["Dy", 0.932, 0.4758, 0.46], ["Dy", 0.3693, 0.4482, 0.2072], ["O", 0.0844, 0.4175, 0.9038], ["Dy", 0.1194, 0.7501, 0.6757], ["O", 0.6956, 0.8114, 0.8271], ["O", 0.1582, 0.6667, 0.8371], ["Si", 0.9273, 0.5775, 0.1789], ["Si", 0.1841, 0.9255, 0.0684], ["O", 0.0395, 0.8974, 0.5705], ["O", 0.3772, 0.1682, 0.0941], ["O", 0.3206, 0.765, 0.2823], ["O", 0.5319, 0.374, 0.1159], ["O", 0.874, 0.3578, 0.7778], ["O", 0.4373, 0.5353, 0.8137], ["O", 0.2915, 0.7678, 0.5435], ["O", 0.9689, 0.8148, 0.7824], ["O", 0.4877, 0.8342, 0.6667], ["O", 0.3237, 0.9125, 0.0944], ["Dy", 0.5962, 0.9759, 0.7532], ["Dy", 0.747, 0.2405, 0.7086], ["O", 0.2531, 0.4015, 0.7257], ["O", 0.1036, 0.0523, 0.3564], ["O", 0.5552, 0.7622, 0.4252], ["O", 0.7028, 0.289, 0.2874], ["Dy", 0.9309, 0.7842, 0.4665], ["O", 0.9662, 0.6407, 0.5828], ["Dy", 0.4343, 0.7407, 0.1106], ["Dy", 0.0298, 0.747, 0.9516], ["Dy", 0.8745, 0.2743, 0.2058], ["Dy", 0.6417, 0.907, 0.4865], ["O", 0.1579, 0.1661, 0.6682], ["O", 0.8798, 0.141, 0.5835], ["O", 0.3633, 0.9789, 0.538], ["O", 0.1089, 0.82, 0.1233], ["Dy", 0.2489, 0.5126, 0.8917], ["O", 0.0731, 0.3792, 0.5587], ["O", 0.258, 0.8856, 0.7238], ["Dy", 0.0735, 0.3255, 0.7391], ["Dy", 0.7631, 0.1759, 0.4341], ["O", 0.8638, 0.6328, 0.911]]}, "run_times": ["r²SCAN and HSE06 on the channel's crystal in our DFT code (8 atoms): 40 s on 16 vCPUs (AMD EPYC).", "melt, quench and vibrations of the glass with PET-MAD, 6 runs (102 atoms): 1,871 to 2,344 s each on 4 vCPUs (AMD EPYC, Intel Xeon).", "r²SCAN relaxation of the glass in our DFT code, 6 runs (102 atoms): 235 to 372 s each on 16 vCPUs (AMD EPYC, Intel Xeon).", "levels of the glass in our DFT code, once with HSE06 and twice with dielectric-dependent PBE0, 6 runs (102 atoms): 291 to 630 s each on 16 vCPUs (AMD EPYC, Intel Xeon).", "melt and quench of the insulator on the channel with PET-MAD, 10 runs (216 atoms): 834 to 1,366 s each on 16 vCPUs (AMD EPYC).", "r²SCAN relaxation of the stack in our DFT code, 10 runs (216 atoms): 158 to 418 s each on 16 vCPUs (AMD EPYC, Intel Xeon)."]}